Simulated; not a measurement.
{"formula": "VFe2Pd8", "space_group": "C2/m", "property": "magnetocrystalline anisotropy and orbital moments", "method": {"name": "r²SCAN with spin–orbit coupling, in the projected form, by second variation, summed by tetrahedra, without the spins' canting", "program": "dft", "known_error": "On 20 ferromagnetic metals in our tests, given their measured structures and orders, it had the measured easy direction for 16 and the anisotropy constant within a factor of two for 10, but another order can reverse its sign. r²SCAN has no unique form for spins that can tilt. On 60 random magnets with small cells, in the DFT code but with smearing, older PAW data and coarser k-meshes, the spin–orbit part in its multicollinear form, which we trust less, differed from the projected form's by a median of 21%, and had the other sign for 6."}, "notes": ["In the calculated order, spins are parallel out to 2.93 Å, and opposed in all of the Fe–V pairs at 3.79 Å and in none of the Fe–Fe pairs at 3.92 Å. The real crystal's pattern can be another.", "The anisotropy field is 2K/M, the magnetic hardness is √(K/μ₀M²), and the bound on the energy product is for a coercivity as large as that field.", "The anisotropy is for 0 K, and includes the dipolar energy. We haven't tested the orbital moments against measurements.", "An element's sites are numbered as they come in the structure.", "The remaining notes are on the crystal's structure and ground state.", "r²SCAN puts the magnetic metals Cr, Fe and Co too low in energy beside many of their compounds, so one that has been made can seem unstable, most of all where that element is among its competing phases.", "r²SCAN can give a metal moments that are too large, or that the real one lacks, and can choose the wrong order."], "structure": {"cell": {"a": 13.781, "b": 3.924, "c": 6.161, "beta": 107.28}, "sites": [["V", "2a", 0, 0, 0], ["Fe", "4i", 0.277, 0, 0.3507], ["Pd", "4i", 0.0992, 0, 0.4558], ["Pd", "4i", 0.1799, 0, 0.9175], ["Pd", "4i", 0.356, 0, 0.7993], ["Pd", "4i", 0.456, 0, 0.2675]], "relaxed_in": "r²SCAN", "starting_structure": "a calculated one from the Alexandria database"}, "values": {"anisotropy_constant_MJ_per_m3": 0.27, "anisotropy_energy_meV_per_magnetic_atom": 0.091, "easy_axis": "[0.60 0 1]", "hard_axis": "[1 0 −4]", "direction_is_clear_of_the_k_point_error": true, "anisotropy_field_T": 1.6, "magnetic_hardness_parameter": 1.37, "bound_on_the_energy_product_kJ_per_m3": 36, "spin_magnetisation_T": 0.43, "orbital_moments_μB": {"spins along [0.60 0 1]": {"V": 0.017, "Fe": 0.06, "Pd1": 0.021, "Pd2": 0.023, "Pd3": 0.022, "Pd4": 0.022}, "spins along b": {"V": 0.007, "Fe": 0.059, "Pd1": 0.025, "Pd2": 0.023, "Pd3": 0.027, "Pd4": 0.021}}}, "ground_state": {"method": "r²SCAN", "program": "dft", "energy_above_hull_meV_per_atom": 19, "magnetic_order": "ferrimagnetic"}, "notes_on_the_results": {"notes": ["Spin–orbit coupling is added to the collinear state by second variation. In r²SCAN the spin moments within atomic spheres are V −1.99, Fe 3.45, Pd1 0.21, Pd2 0.21, Pd3 0.22, Pd4 0.15 μB. The magnetic atoms are taken to be those of V and Fe.", "The easiest direction is [0.60 0 1]. Spins along b cost 0.091 meV per magnetic atom more, and along [1 0 −4], the hardest, 0.166. The barrier between the first two is K = 0.275 MJ/m³, to within about 0.046 from the k-points and how they are summed.", "In meV per magnetic atom, the energy along b less that along [0.60 0 1] is made of +0.117 from spin–orbit coupling in second variation with smearing, +0.030 from removing the smearing and −0.056 from the dipolar fields between the atoms (without a sample's shape). Half the change in each element's spin–orbit energy is V −0.027, Fe −0.062, Pd +0.206. That splits what two elements cause together equally between them, and would add up to the first part if second order were exact.", "Orbital moments are means over a site's atoms, projected on orthogonalised (Löwdin) atomic orbitals, in second variation, and positive where parallel to the atom's spin.", "The dipolar part is summed over the spin density of the run without spin–orbit coupling. It leaves out each atom's field on itself, taking an atom to be all the points that lie nearest to it.", "In its projected form, r²SCAN sees the spin density only along the direction that is being tested, so a tilt of the spins away from that direction has no exchange field. Symmetry lets the spins cant when they lie along some of these directions. The projected form leaves out the energy of that canting, which can exceed the whole anisotropy, and reverse its sign.", "The finest k-mesh has 2,160 points. The directions' energies are summed on it by tetrahedra, which have no smearing but converge more slowly with the k-mesh. The density, the spin and orbital moments and the elements' shares have a Gaussian smearing of 0.1 eV. The PAW data and the cutoff, of 561 eV, are the defaults of the DFT code."]}, "run_times": {"this_property": ["r²SCAN single point (11 atoms, 270 k-points, spin-polarised): 84 s on 8 vCPUs (Intel Xeon).", "NumPy and SciPy, dipolar sum over the spin density: 9 s on 8 vCPUs (Intel Xeon).", "r²SCAN single point with force-theorem magnetic anisotropy, continued from the converged state (11 atoms, 270 k-points, 2,160-point k-mesh for the non-self-consistent bands, spin-polarised): 12 min on 8 vCPUs (Intel Xeon).", "Together these used 1.9 vCPU-hours."]}}